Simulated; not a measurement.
{"formula": "Ca13Ir2", "space_group": "P-1", "property": "relaxed structure and formation energy", "method": {"name": "r²SCAN", "program": "our DFT code", "known_error": "On alloys and other crystals with few anions or none in our tests, it missed measured formation enthalpies by 0.05 eV per atom and volumes by 1.5% on average. Its competing phases and elements may have used any of our builds. Put on one zero, their energies agreed within 0.13 meV per atom in nine of ten, but about one magnetic run in fifty ended in another state."}, "notes": ["A learned potential took the relaxation's first steps, and DFT finished it. No distortion of lower symmetry was looked for, except any that an order of spins or orbitals brings, so the crystal may be unstable against one.", "The values with spin–orbit coupling rest on a further run, with no atom moved. All the others leave it out. In our tests on six compounds, our DFT code and VASP differed by 0.01 eV per atom on average in the coupling's effect on the formation energy.", "The hull is built from a list of measured and predicted phases of these elements, in the same method. Most of those were relaxed by a learned potential and then loosely by DFT, which in a few left the potential's cell as it was.", "In our tests the cohesive energies of 22 transition metals missed by 0.4 eV per atom on average, and a compound carries its elements' errors in proportion.", "The states at the Fermi level are averaged over about 0.1 eV.", "A label such as Ca1 counts that element's sites, in the structure's order.", "The formation energy is relative to fcc Ca and fcc Ir.", "Our list of phases has no other structure of this formula, so none was compared."], "values": {"formation_energy_eV_per_atom": -0.172, "energy_above_hull_meV_per_atom": 17, "cohesive_energy_eV_per_atom": 2.93, "band_gap_eV": 0.0, "states_at_fermi_level_per_eV_per_atom": 0.77, "unenhanced_sommerfeld_coefficient_mJ_per_K2_per_mol_of_atoms": 1.82, "density_g_per_cm3": 2.61, "volume_Å3_per_atom": 38.34, "magnetic_order": "none", "formation_energy_with_spin_orbit_eV_per_atom": -0.156, "band_gap_with_spin_orbit_eV": 0.0, "states_at_fermi_level_with_spin_orbit_per_eV_per_atom": 0.77, "dimensions_of_bonding": 3, "is_polar": false, "nearest_neighbours_Å": {"Ca–Ir": 2.75, "Ca–Ca": 3.86}, "neighbours": {"Ca1": "2 Ir at 2.80 Å (180° apart) and 12 Ca at 3.92 to 4.00 Å", "Ca2, Ca3, Ca5, Ca6 and Ca7": "1 Ir at 2.75 Å and 12 Ca at 3.86 to 4.06 Å", "Ca4": "12 Ca at 3.96 to 4.02 Å [cuboctahedron]", "Ir": "6 Ca (5 at 2.75 and 1 at 2.80 Å) [octahedron]"}, "lowest_mixture_of_other_formulas": [{"formula": "Ca5Ir", "space_group": "Pnma", "share_of_atoms": 0.8, "formation_energy_eV_per_atom": -0.237, "structure_is_from": "the Materials Project"}, {"formula": "Ca", "share_of_atoms": 0.2}], "energy_above_that_mixture_meV_per_atom": 17}, "structure": {"cell": {"a": 6.871, "b": 8.871, "c": 10.504, "alpha": 65.16, "beta": 83.82, "gamma": 82.57}, "sites": [["Ca", "1a", 0, 0, 0], ["Ca", "2i", 0.0824, 0.8507, 0.694], ["Ca", "2i", 0.1453, 0.697, 0.3824], ["Ca", "2i", 0.2309, 0.538, 0.0773], ["Ca", "2i", 0.305, 0.3803, 0.7688], ["Ca", "2i", 0.3782, 0.2287, 0.4678], ["Ca", "2i", 0.467, 0.0728, 0.1562], ["Ir", "2i", 0.1932, 0.115, 0.7319]], "relaxed_in": "r²SCAN", "before_relaxation": {"source": "a calculated one from the Alexandria database", "space_group": "P-1", "cell": {"a": 6.814, "b": 8.825, "c": 10.462, "alpha": 65.24, "beta": 84.04, "gamma": 82.44}, "sites": [["Ca", "1a", 0, 0, 0], ["Ca", "2i", 0.0798, 0.8487, 0.6927], ["Ca", "2i", 0.1505, 0.6932, 0.3843], ["Ca", "2i", 0.2298, 0.5403, 0.0759], ["Ca", "2i", 0.3057, 0.3822, 0.7695], ["Ca", "2i", 0.3809, 0.2287, 0.4642], ["Ca", "2i", 0.4626, 0.0745, 0.155], ["Ir", "2i", 0.1937, 0.1159, 0.7296]]}}, "notes_on_the_results": {"notes": ["The relaxed crystal is itself among the listed phases, one from Alexandria.", "No moments survive from a start with parallel spins."]}, "run_times": {"relaxation_and_ground_state": ["The learned potential PET-MAD, first guess at the structure, which DFT may not use (15 atoms): 15 s on 4 vCPUs (Intel Xeon).", "Our DFT code, r²SCAN single point, 3 runs (15 atoms): from 53 s (60 k-points, light settings) to 4.7 min (24 k-points, spin-polarised) on 4 vCPUs (Intel Xeon), summing to 6.8 min.", "Our DFT code, r²SCAN relaxation (15 atoms, 72 k-points, 5 steps): 81 s on 4 vCPUs (Intel Xeon 6975P-C).", "Our DFT code, r²SCAN relaxation (15 atoms, 175 k-points, 3 steps): 23 s on 16 vCPUs (AMD EPYC).", "Our DFT code, r²SCAN single point with band energies (15 atoms, 96 k-points, bands at 259 k-points): 31 s on 16 vCPUs (AMD EPYC).", "Our DFT code, r²SCAN single point with density of states (15 atoms, 45 k-points, 360-point k-mesh for the density of states): 54 s on 16 vCPUs (Intel Xeon).", "Our DFT code, r²SCAN+SOC single point with density of states (15 atoms, 45 k-points, 360-point k-mesh for the density of states): 1.9 min on 16 vCPUs (AMD EPYC).", "Together these used 93 vCPU-minutes."]}}